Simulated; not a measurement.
{"formula": "Y3Ir2", "space_group": "I4/mcm", "property": "surface energy and work function", "of": {"face": "(1 0 1)", "terminations": ["Y2Ir, with Y at 0.17 Å beneath it as cut", "Y, with Ir at 0.18 Å beneath it as cut"]}, "method": {"name": "r²SCAN on a slab", "program": "dft", "known_error": "In our r²SCAN tests, work functions were 0.2 eV too low on average and up to 0.7 (37 faces of 16 crystals), and five elements' mean surface energies within 21% of measurement; compounds' are untested."}, "notes": ["The surface stress is rough: in our test on one face of a metal, it went from 0.8 to 1.9 N/m with the mesh and the thickness.", "The cut parts a slightly buckled plane of atoms, and a face that ends in the whole plane can have very different values.", "The slab's two sides differ, so its energy and stress are their means, and any pair of numbers is in the order of the terminations.", "The slab is bare and stoichiometric. A learned potential (PET-OMat) chose its cut and starting positions, from which r²SCAN relaxed it, with its middle held. A reconstruction may have been missed, and no other thickness was tried.", "The values leave out spin–orbit coupling."], "structure": {"cell": {"a": 11.236, "c": 25.142}, "sites": [["Y", "4b", 0, 0.5, 0.25], ["Y", "8g", 0, 0.5, 0.1129], ["Y", "8h", 0.15, 0.65, 0], ["Y", "32m", 0.075, 0.2041, 0.0716], ["Y", "32m", 0.0798, 0.2107, 0.3061], ["Ir", "4a", 0, 0, 0.25], ["Ir", "4c", 0, 0, 0], ["Ir", "8f", 0, 0, 0.1336], ["Ir", "8h", 0.4039, 0.9039, 0], ["Ir", "16l", 0.1544, 0.6544, 0.311], ["Ir", "16l", 0.1793, 0.6793, 0.1062]], "relaxed_in": "r²SCAN", "starting_structure": "a calculated one from the Materials Project", "slab": {"atoms": 140, "thickness_A": 20.5, "surface_cell": {"a": 11.24, "b": 14.87, "gamma": 112.2}}}, "values": {"mean_surface_energy_J_per_m2": 1.29, "work_function_eV": [2.92, 3.22], "mean_tensile_surface_stress_averaged_over_directions_N_per_m": 1.0, "outer_atoms_move_out_from_slab_middle_A": [{"Y": {"least": -0.1, "greatest": 0.1}, "Ir": -0.75}, {"Y": -0.04}]}, "ground_state": {"method": "r²SCAN", "program": "dft", "energy_above_hull_meV_per_atom": 22, "magnetic_order": "none"}, "notes_on_the_results": {"notes": ["The cut breaks 23.3 Y–Ir (2.76 to 3.47 Å), 16.8 Y–Y (3.33 to 3.66 Å) and 2.6 Ir–Ir (3.05 to 3.36 Å) bonds per nm², for the two new faces together.", "Another cut of this face gives 1.29 J/m², as the mean of its two sides."]}, "run_times": {"this_property": ["The learned potential PET-OMat, first guess at the structure, which DFT may not use (70 atoms): 12 s on 4 vCPUs (AMD EPYC).", "The learned potential PET-OMat, screening and relaxations of candidate slabs, 6 runs: from 9 s (at most 112 atoms) to 5.9 min (at most 149 atoms, 5 faces) on 16 vCPUs (AMD EPYC), summing to 13 min.", "r²SCAN relaxation in a fixed cell, 4 runs (cell with vacuum): from 2.9 min (70 atoms, 16 k-points, 6 steps) to 9.4 min (140 atoms, 9 k-points, 6 steps) on 16 vCPUs, summing to 23 min.", "r²SCAN relaxation in a fixed cell, 2 runs (140 atoms, 12 k-points, cell with vacuum): 13 min (6 steps) and 17 min (10 steps) on 32 vCPUs (Intel Xeon).", "r²SCAN single point, 9 runs: from 93 s (70 atoms, 25 k-points, cell with vacuum) to 22 min (140 atoms, 20 k-points, cell with vacuum) on 16 vCPUs (Intel Xeon), summing to 72 min.", "Together these used 44 vCPU-hours.", "These runs were for 6 cuts of its faces together."]}}